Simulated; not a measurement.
{"formula": "GeS2", "space_group": "P2_1/c", "property": "point defect", "of": {"defect": "interstitial Ge"}, "method": {"name": "HSE06 supercell at one k-point, with the atoms held where r²SCAN+rVV10 left them after a search in PBEsol, and corrected for its size", "program": "VASP 6.6.1, with our DFT code for the band gap and the permittivities, and pydefect 0.10.1 for the correction", "known_error": "This sort of defect wasn't checked systematically, but donors' levels deeper than 0.1 eV were 0.3 eV from measured ones on average, and anion vacancies' 0.5 eV."}, "notes": ["Charges from +4 to −2 were calculated, in a supercell of 96 atoms whose images lie 13.2 Å apart. There, at one mean-value k-point, away from Γ, VASP relaxed 30 defect structures with PBEsol, and then, with r²SCAN+rVV10, the best at each charge that the defect held. A relaxation stops, often at its first step in the second functional, once it is predicted to gain under 4 meV more in the first or 8 meV in the second, and that gain is counted. One that runs out of steps may have up to 50 meV left. The size correction (after Kumagai and Oba) uses a static permittivity of 4.2 to 8.0 by axis.", "Only its likeliest places were calculated, so a lower one may have been missed. Only the nearest neighbours are listed, so longer bonds may be left out.", "The remaining notes are on the crystal's structure and ground state.", "A real form can lie above another if it is made at high pressure or temperature. DFT can also misrank two forms, as r²SCAN puts rutile above anatase, and hcp Co above bcc.", "The gap in r²SCAN+rVV10 is typically 20 to 30% too narrow, by our tests."], "caution": "Some of these results are doubtful; see the notes after them.", "structure": {"cell": {"a": 6.719, "b": 16.122, "c": 11.445, "beta": 90.79}, "sites": [["Ge", "4e", 0.1576, 0.1527, 0.279], ["Ge", "4e", 0.1734, 0.6925, 0.7761], ["Ge", "4e", 0.329, 0.1516, 0.7208], ["Ge", "4e", 0.3399, 0.5026, 0.7045], ["S", "4e", 0.0731, 0.1691, 0.5998], ["S", "4e", 0.1686, 0.6772, 0.2133], ["S", "4e", 0.1763, 0.6091, 0.622], ["S", "4e", 0.2213, 0.0364, 0.3779], ["S", "4e", 0.2727, 0.1129, 0.1053], ["S", "4e", 0.3293, 0.2442, 0.8633], ["S", "4e", 0.3332, 0.0257, 0.8006], ["S", "4e", 0.4202, 0.6677, 0.9019]], "relaxed_in": "r²SCAN+rVV10", "starting_structure": "a measured one from the Crystallography Open Database"}, "values": {"host_band_gap_eV": 3.47, "stable_charges": [2, 0, -2], "further_charges_may_be_stable": true, "transition_levels": [{"charges": "+2/0", "above_valence_band_eV": 1.54, "below_conduction_band_eV": 1.93}, {"charges": "0/-2", "above_valence_band_eV": 3.13, "below_conduction_band_eV": 0.33}]}, "ground_state": {"method": "r²SCAN+rVV10", "program": "our DFT code", "energy_above_hull_meV_per_atom": 8, "magnetic_order": "none"}, "notes_on_the_results": {"notes": ["VASP then ran HSE06 on five of the defect's structures and on the perfect cell, with the atoms held. Those are the states that were stable in r²SCAN or might become so, and the hybrid hasn't tested any other charge. The valence-band top is the perfect cell's highest level, moved by r²SCAN's step from its k-point to the true top, and the gap of 3.5 eV is HSE06's by our DFT code.", "As the Fermi level rises through the gap, the defect's charge goes from +2 to 0, then −2. (+2/0) lies 1.54 eV above the valence-band top and 1.93 eV below the conduction-band bottom. It takes more than one electron at once (negative U), and there the charge +1 lies 0.56 eV higher. (0/−2) lies 3.13 eV above the valence-band top and 0.33 eV below the conduction-band bottom. It takes more than one electron at once, but there the charge −1 lies 0.09 eV higher, so near that a negative U isn't shown.", "Counting from the valence-band top, the study from r²SCAN+rVV10's energies, in the same gap, has (+2/0) at 1.47 eV; (0/−2) at 3.01 eV.", "At a charge of +2, it has 5 S at 2.53 to 3.04 Å. At a charge of 0, it has 2 S at 2.30 to 2.60 Å and 1 Ge at 2.50 Å, and one S atom has moved 1.3 Å away from it. At a charge of −2, it has 2 S at 2.39 to 2.42 Å and 2 Ge at 2.57 to 2.87 Å, and 2 S atoms have moved 1.1 to 1.3 Å away from it.", "HSE06 often makes so wide a gap too narrow, by a few tenths of an eV or, in the widest, by over 2 eV, so levels may lie further from one edge or both than is given, and one just inside the true gap may be missed.", "The remaining notes are on the crystal's structure and ground state.", "The crystal lies 8 meV per atom above another structure of this formula, a measured one (COD 1528803) in space group I-42d, whose strongest bonds, judged by their lengths, form a three-dimensional network."]}, "run_times": {"this_property": ["Our DFT code, r²SCAN single point, 2 runs (48 atoms): 10 s (8 k-points) and 20 s (36 k-points) on 16 vCPUs (AMD EPYC).", "Our DFT code, r²SCAN single point with band energies, 3 runs (48 atoms): from 15 s (8 k-points, bands at 15 k-points) to 27 s (8 k-points, bands at 37 k-points) on 16 vCPUs (AMD EPYC), summing to 63 s.", "Our DFT code, HSE06 single point with band energies (48 atoms, 4 k-points, bands at 2 k-points): 3.3 min on 32 vCPUs (AMD EPYC).", "Our DFT code, r²SCAN DFPT Γ-point phonons, permittivity and Born charges with their ground state (48 atoms, 16 k-points, 16-point k-mesh for the density and further k-points of its own for the field's response): 8.4 min on 16 vCPUs (AMD EPYC).", "pydefect, finite-size charge corrections, 34 runs: 2 to 3 s each on 4 vCPUs, summing to 72 s.", "Its runs, timed or not, include those on the perfect crystal, and the semilocal search for the defect's structures."]}}